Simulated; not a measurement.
{"material": "amorphous Ti₁O₁.₇₁N₀.₁₉ on InAs", "family": "amorphous insulators on silicon, germanium and other cubic channels", "design": {"channel": "InAs", "host": "Ti", "guest": null, "share": 0.4, "nitrogen": 0.1}, "what": "one periodic stack of amorphous Ti₁O₁.₇₁N₀.₁₉ and InAs(001), with two interfaces", "formula": "In48Ti55As40N12O104", "method": "A stack is periodic, with two abrupt interfaces on InAs(001), and has no native oxide, interlayer, hydrogen or fixed charge. Both of the channel's faces end in In. The insulator has just enough extra anions to take the electrons of the faces' cut bonds. The insulator was melted and quenched between the faces by the learned potential PET-MAD, with every mass set to 25 u, under restraints that keep the channel whole, its back bonds free of anions, the anions apart and the film unpolarised. Then r²SCAN relaxed it for up to about eight steps at one k-point, with the channel's inner planes held, and lined up the two sides by the potentials at their atoms. The insulator's edges are medians over 6 cells of the glass alone, which PET-MAD quenched and r²SCAN relaxed. They are from PBE0 with 1/ε∞ of exact exchange, in one snapshot of PET-MAD's zero-point and 300 K vibrations. The channel's edges are HSE06's at r²SCAN's lattice, with the valence edge raised as spin–orbit coupling raises r²SCAN's. The code is our DFT code, but for the channel's lattice and spin–orbit shift and the glass's ε∞, which are VASP's.", "check_against_measurements": {"summary": "This method failed its check, against internal photoemission from one group on 12 channels and photoemission from seven groups on silicon. Between channels, a change in the insulator's conduction edge over the channel's valence edge was 0.68 eV off (root mean square), where 0.5 was allowed and predicting no change gives 0.70. A change of insulator was 0.69 eV off for electrons, against 0.64, and 0.87 for holes, against 0.92. Without silica, both were about twice as far off as predicting no change. Against internal photoemission, the conduction edges of insulators other than silica lay 0.5 eV too low on silicon, on average, and 0.5 eV too high on germanium. Barriers for holes were 0.7 eV too high on average, and Al₂O₃'s and HfO₂'s on silicon 0.9 to 2.3 eV too high. Nine of the alloy channels weren't compared, SiGe among them. The channel's gap, which the barrier for electrons subtracts, is unchecked, as are the density, the permittivity and the bonds.", "properties": {}}, "caveats": ["The potential feels no long-range field, and it sets where the ions near the interface end up, and so the interface's dipole. Melting eight pairs again in r²SCAN moved their mean barriers by up to 0.7 eV, and the standard errors leave that out.", "A stack has a gap if r²SCAN gives it over 0.3 eV at its one k-point. The others are averaged in, and the mean is unsound if they are the majority.", "By our own rule, a cell is partly crystallised if its cations' strongest Bragg peak is over half a perfect crystal's. Glassy ones have 0.15 to 0.4 of it, and some lie between.", "The hybrid's gaps of these glasses can miss those of real films by about 2 eV either way. Silica's is 9.9 eV against a measured 8.9 (Afanas'ev and Stesmans, 2000)."], "this_stack": {"electron_barrier_ev": 2.063, "hole_barrier_ev": 1.611, "r2scan_gap_at_one_k_point_ev": 1.182}, "mean_of_all_stacks": {"electron_barrier_ev": 1.742, "hole_barrier_ev": 1.933, "percent_with_a_gap": 100.0}, "partly_crystallised": false, "strongest_bragg_peak_of_the_cations": 0.144, "mean_atom_of_the_channel_faces": {"bonds_to_insulator_anions": 2.562, "bonds_to_insulator_cations": 0.438, "bonds_along_the_face": 0.0, "share_with_under_four_bonds": 0.0}, "largest_force_left_ev_angstrom": 0.147, "quench_ps": 14.1, "structure_from_learned_potential": {"lattice_angstrom": [[12.219, 0.0, 0.0], [0.0, 12.219, 0.0], [0.0, 0.0, 32.518]], "sites_fractional": [["In", 0.9824, 0.9803, 0.463], ["In", 0.2625, 0.2595, 0.4616], ["In", 0.9899, 0.4715, 0.4752], ["In", 0.2485, 0.7669, 0.4851], ["In", 0.5272, 0.0291, 0.4662], ["In", 0.7372, 0.2543, 0.4766], ["In", 0.4886, 0.5024, 0.4545], ["In", 0.7408, 0.7401, 0.4749], ["As", 0.1206, 0.3768, 0.4214], ["As", 0.3838, 0.1264, 0.419], ["As", 0.1317, 0.869, 0.424], ["As", 0.3536, 0.6408, 0.4225], ["As", 0.6288, 0.3718, 0.4209], ["As", 0.8645, 0.1297, 0.4261], ["As", 0.6261, 0.8722, 0.4256], ["As", 0.8741, 0.6174, 0.4284], ["In", 0.9954, 0.2457, 0.3765], ["In", 0.2482, 0.998, 0.3759], ["In", 0.9989, 0.7464, 0.3781], ["In", 0.2479, 0.5029, 0.3751], ["In", 0.5034, 0.2522, 0.3729], ["In", 0.75, 0.9988, 0.3767], ["In", 0.4963, 0.7501, 0.3768], ["In", 0.7543, 0.5038, 0.3758], ["As", 0.125, 0.125, 0.3288], ["As", 0.375, 0.375, 0.3288], ["As", 0.125, 0.625, 0.3288], ["As", 0.375, 0.875, 0.3288], ["As", 0.625, 0.125, 0.3288], ["As", 0.875, 0.375, 0.3288], ["As", 0.625, 0.625, 0.3288], ["As", 0.875, 0.875, 0.3288], ["In", 0.0, 0.0, 0.2818], ["In", 0.25, 0.25, 0.2818], ["In", 0.0, 0.5, 0.2818], ["In", 0.25, 0.75, 0.2818], ["In", 0.5, 0.0, 0.2818], ["In", 0.75, 0.25, 0.2818], ["In", 0.5, 0.5, 0.2818], ["In", 0.75, 0.75, 0.2818], ["As", 0.125, 0.375, 0.2348], ["As", 0.375, 0.125, 0.2348], ["As", 0.125, 0.875, 0.2348], ["As", 0.375, 0.625, 0.2348], ["As", 0.625, 0.375, 0.2348], ["As", 0.875, 0.125, 0.2348], ["As", 0.625, 0.875, 0.2348], ["As", 0.875, 0.625, 0.2348], ["In", 0.0, 0.25, 0.1879], ["In", 0.25, 0.0, 0.1879], ["In", 0.0, 0.75, 0.1879], ["In", 0.25, 0.5, 0.1879], ["In", 0.5, 0.25, 0.1879], ["In", 0.75, 0.0, 0.1879], ["In", 0.5, 0.75, 0.1879], ["In", 0.75, 0.5, 0.1879], ["As", 0.125, 0.125, 0.1409], ["As", 0.375, 0.375, 0.1409], ["As", 0.125, 0.625, 0.1409], ["As", 0.375, 0.875, 0.1409], ["As", 0.625, 0.125, 0.1409], ["As", 0.875, 0.375, 0.1409], ["As", 0.625, 0.625, 0.1409], ["As", 0.875, 0.875, 0.1409], ["In", 0.9956, 0.0015, 0.0951], ["In", 0.2415, 0.2606, 0.0963], ["In", 0.9948, 0.5033, 0.0913], ["In", 0.2569, 0.7402, 0.0963], ["In", 0.5152, 0.987, 0.0995], ["In", 0.7513, 0.2531, 0.0911], ["In", 0.5003, 0.4984, 0.0938], ["In", 0.7634, 0.7383, 0.0936], ["As", 0.1194, 0.375, 0.0439], ["As", 0.3934, 0.1353, 0.0657], ["As", 0.1284, 0.8709, 0.0551], ["As", 0.375, 0.6197, 0.0457], ["As", 0.6276, 0.3863, 0.0421], ["As", 0.8745, 0.1174, 0.0413], ["As", 0.6317, 0.8634, 0.0526], ["As", 0.8806, 0.6246, 0.036], ["In", 0.04, 0.2046, 0.0014], ["In", 0.2717, 0.0018, 0.0256], ["In", 0.0329, 0.755, 0.9981], ["In", 0.2569, 0.4859, 0.9967], ["In", 0.5113, 0.2283, 0.0086], ["In", 0.7303, 0.9958, 0.9984], ["In", 0.4795, 0.7765, 0.0025], ["In", 0.7155, 0.5328, 0.9878], ["O", 0.0836, 0.2029, 0.9397], ["Ti", 0.4984, 0.9606, 0.6293], ["O", 0.2531, 0.4017, 0.8626], ["O", 0.7298, 0.5341, 0.6752], ["O", 0.4056, 0.806, 0.5135], ["Ti", 0.3074, 0.073, 0.8469], ["O", 0.1123, 0.68, 0.5036], ["Ti", 0.5934, 0.3984, 0.5707], ["Ti", 0.4626, 0.3204, 0.7443], ["Ti", 0.6063, 0.4287, 0.9011], ["Ti", 0.6778, 0.7937, 0.9335], ["Ti", 0.3463, 0.4674, 0.5387], ["O", 0.9428, 0.689, 0.6934], ["Ti", 0.9619, 0.3328, 0.7105], ["Ti", 0.4882, 0.0114, 0.9556], ["O", 0.2465, 0.5147, 0.7787], ["O", 0.7647, 0.6454, 0.7388], ["O", 0.0098, 0.4768, 0.7108], ["O", 0.9663, 0.623, 0.7893], ["Ti", 0.5714, 0.799, 0.6954], ["O", 0.7507, 0.42, 0.772], ["Ti", 0.9092, 0.8679, 0.544], ["Ti", 0.2353, 0.9811, 0.6934], ["O", 0.433, 0.1573, 0.847], ["O", 0.6255, 0.139, 0.5004], ["O", 0.6404, 0.3978, 0.6277], ["O", 0.0118, 0.9874, 0.5307], ["Ti", 0.0893, 0.1136, 0.8939], ["N", 0.562, 0.4349, 0.7199], ["Ti", 0.8071, 0.0668, 0.6033], ["Ti", 0.2341, 0.1684, 0.7517], ["O", 0.3712, 0.1976, 0.7289], ["O", 0.8613, 0.3392, 0.8391], ["O", 0.7338, 0.5228, 0.577], ["O", 0.3048, 0.2497, 0.6441], ["O", 0.2393, 0.541, 0.9376], ["O", 0.4418, 0.4707, 0.6395], ["Ti", 0.8276, 0.4174, 0.5444], ["O", 0.0538, 0.3915, 0.6142], ["O", 0.9265, 0.0439, 0.704], ["O", 0.8489, 0.3462, 0.5917], ["N", 0.7439, 0.8179, 0.6963], ["O", 0.7691, 0.7232, 0.6214], ["O", 0.3351, 0.8157, 0.8891], ["O", 0.5811, 0.8879, 0.9653], ["O", 0.9688, 0.8817, 0.9653], ["O", 0.968, 0.7396, 0.5682], ["Ti", 0.7329, 0.3121, 0.8112], ["Ti", 0.5684, 0.5025, 0.6701], ["O", 0.0841, 0.827, 0.8115], ["Ti", 0.3138, 0.3998, 0.6423], ["N", 0.2769, 0.3985, 0.5836], ["Ti", 0.2536, 0.6916, 0.92], ["Ti", 0.6361, 0.116, 0.7645], ["Ti", 0.9849, 0.2917, 0.8163], ["O", 0.6025, 0.9658, 0.5829], ["O", 0.1385, 0.0836, 0.7207], ["O", 0.203, 0.1399, 0.9971], ["O", 0.5004, 0.4935, 0.9412], ["O", 0.3506, 0.3982, 0.7091], ["Ti", 0.0348, 0.1079, 0.6667], ["O", 0.1141, 0.6035, 0.6009], ["Ti", 0.6732, 0.8282, 0.5891], ["O", 0.5783, 0.2619, 0.7874], ["Ti", 0.7934, 0.4267, 0.636], ["N", 0.7667, 0.1705, 0.7936], ["O", 0.4611, 0.0312, 0.5255], ["Ti", 0.4526, 0.0613, 0.7151], ["O", 0.5741, 0.6377, 0.4876], ["O", 0.5683, 0.1712, 0.719], ["O", 0.8882, 0.8325, 0.7718], ["O", 0.7366, 0.0507, 0.6517], ["Ti", 0.8941, 0.8845, 0.9194], ["O", 0.0737, 0.4008, 0.8151], ["Ti", 0.1466, 0.0706, 0.5351], ["O", 0.8816, 0.3447, 0.4974], ["Ti", 0.7456, 0.7907, 0.7577], ["N", 0.9176, 0.5485, 0.5362], ["Ti", 0.0567, 0.6181, 0.5472], ["Ti", 0.4836, 0.2898, 0.8344], ["O", 0.8165, 0.7489, 0.924], ["O", 0.2739, 0.0671, 0.5696], ["O", 0.205, 0.8389, 0.6965], ["O", 0.3724, 0.9424, 0.8279], ["O", 0.9477, 0.2484, 0.7584], ["N", 0.1653, 0.9746, 0.8584], ["O", 0.3884, 0.9312, 0.9878], ["Ti", 0.6667, 0.5241, 0.75], ["O", 0.4937, 0.5023, 0.5515], ["O", 0.4692, 0.1047, 0.606], ["O", 0.5509, 0.9639, 0.6871], ["O", 0.5829, 0.824, 0.6367], ["O", 0.3304, 0.6116, 0.5278], ["Ti", 0.22, 0.8283, 0.8386], ["O", 0.2969, 0.3484, 0.954], ["O", 0.149, 0.6483, 0.731], ["O", 0.5187, 0.0137, 0.77], ["Ti", 0.0565, 0.5196, 0.6392], ["O", 0.3896, 0.8897, 0.5991], ["O", 0.9745, 0.0142, 0.8948], ["O", 0.1813, 0.3033, 0.7569], ["N", 0.3666, 0.0243, 0.6654], ["O", 0.7647, 0.7438, 0.5415], ["Ti", 0.2667, 0.2037, 0.9498], ["Ti", 0.0071, 0.6151, 0.7361], ["Ti", 0.23, 0.3912, 0.8042], ["O", 0.6859, 0.3716, 0.5264], ["O", 0.7625, 0.943, 0.9373], ["O", 0.3804, 0.5922, 0.8849], ["Ti", 0.3159, 0.1157, 0.6223], ["O", 0.1135, 0.4563, 0.5278], ["N", 0.3902, 0.348, 0.794], ["N", 0.7453, 0.011, 0.7451], ["O", 0.1738, 0.1252, 0.4865], ["Ti", 0.3593, 0.9345, 0.5471], ["O", 0.3234, 0.0012, 0.7423], ["Ti", 0.0227, 0.9456, 0.8386], ["N", 0.7521, 0.7292, 0.8181], ["Ti", 0.8748, 0.0964, 0.7629], ["Ti", 0.4466, 0.8716, 0.7759], ["O", 0.3485, 0.6217, 0.7132], ["O", 0.2981, 0.789, 0.7854], ["Ti", 0.4815, 0.6755, 0.5291], ["O", 0.5666, 0.7366, 0.5658], ["Ti", 0.8312, 0.6399, 0.5756], ["O", 0.0485, 0.2513, 0.679], ["Ti", 0.5729, 0.1264, 0.5578], ["O", 0.0506, 0.2002, 0.8537], ["O", 0.5044, 0.789, 0.8201], ["O", 0.4587, 0.3615, 0.8864], ["N", 0.5773, 0.765, 0.8914], ["O", 0.6, 0.0989, 0.9826], ["O", 0.1135, 0.2097, 0.5585], ["O", 0.6386, 0.3316, 0.8566], ["O", 0.3598, 0.3889, 0.4906], ["O", 0.5663, 0.6525, 0.6883], ["O", 0.8677, 0.8656, 0.4889], ["Ti", 0.1339, 0.3532, 0.5687], ["O", 0.5229, 0.273, 0.5642], ["O", 0.406, 0.1526, 0.9622], ["Ti", 0.2591, 0.51, 0.7211], ["O", 0.3997, 0.7049, 0.9521], ["O", 0.9623, 0.04, 0.801], ["O", 0.2527, 0.1348, 0.8993], ["O", 0.1649, 0.0509, 0.6452], ["O", 0.1742, 0.7156, 0.8721], ["O", 0.7123, 0.1551, 0.5745], ["O", 0.5918, 0.5799, 0.7927], ["O", 0.6129, 0.5629, 0.8771], ["O", 0.9291, 0.8345, 0.8628], ["O", 0.4822, 0.9913, 0.901], ["O", 0.224, 0.9161, 0.5228], ["O", 0.6257, 0.673, 0.9668], ["O", 0.9453, 0.1039, 0.6225], ["Ti", 0.4972, 0.6308, 0.9187], ["Ti", 0.277, 0.7452, 0.7311], ["Ti", 0.9078, 0.7444, 0.8153], ["O", 0.7116, 0.4245, 0.9394], ["Ti", 0.6183, 0.6804, 0.8348], ["Ti", 0.8005, 0.6757, 0.6767], ["O", 0.4213, 0.8149, 0.7227], ["O", 0.1975, 0.4869, 0.6664], ["O", 0.2385, 0.1419, 0.8069], ["O", 0.842, 0.341, 0.6789], ["Ti", 0.7894, 0.971, 0.694], ["N", 0.814, 0.9255, 0.5816], ["Ti", 0.3363, 0.4495, 0.9022], ["O", 0.5971, 0.8191, 0.7551], ["O", 0.1656, 0.7338, 0.9602], ["O", 0.9012, 0.5496, 0.6305], ["Ti", 0.4612, 0.8637, 0.871]]}, "structure_after_r2scan": {"lattice_angstrom": [[12.219, 0.0, 0.0], [0.0, 12.219, 0.0], [0.0, 0.0, 32.518]], "sites_fractional": [["In", 0.9862, 0.9799, 0.4593], ["In", 0.2584, 0.2561, 0.4603], ["In", 0.9932, 0.4811, 0.4736], ["In", 0.2518, 0.7592, 0.4837], ["In", 0.5259, 0.027, 0.4632], ["In", 0.7368, 0.2539, 0.4747], ["In", 0.494, 0.4926, 0.4638], ["In", 0.7385, 0.7395, 0.473], ["As", 0.1186, 0.3768, 0.4206], ["As", 0.3818, 0.1264, 0.4175], ["As", 0.1349, 0.8652, 0.4227], ["As", 0.3623, 0.6306, 0.4248], ["As", 0.6268, 0.3731, 0.4209], ["As", 0.8657, 0.1291, 0.4249], ["As", 0.6255, 0.8718, 0.4236], ["As", 0.8733, 0.6193, 0.4266], ["In", 0.9952, 0.2459, 0.3763], ["In", 0.2473, 0.9973, 0.3756], ["In", 0.9987, 0.7464, 0.378], ["In", 0.2498, 0.5032, 0.3762], ["In", 0.5033, 0.2534, 0.3732], ["In", 0.7496, 0.9986, 0.3765], ["In", 0.494, 0.7464, 0.3776], ["In", 0.7527, 0.503, 0.3761], ["As", 0.125, 0.125, 0.3288], ["As", 0.375, 0.375, 0.3288], ["As", 0.125, 0.625, 0.3288], ["As", 0.375, 0.875, 0.3288], ["As", 0.625, 0.125, 0.3288], ["As", 0.875, 0.375, 0.3288], ["As", 0.625, 0.625, 0.3288], ["As", 0.875, 0.875, 0.3288], ["In", 0.0, 0.0, 0.2818], ["In", 0.25, 0.25, 0.2818], ["In", 0.0, 0.5, 0.2818], ["In", 0.25, 0.75, 0.2818], ["In", 0.5, 0.0, 0.2818], ["In", 0.75, 0.25, 0.2818], ["In", 0.5, 0.5, 0.2818], ["In", 0.75, 0.75, 0.2818], ["As", 0.125, 0.375, 0.2348], ["As", 0.375, 0.125, 0.2348], ["As", 0.125, 0.875, 0.2348], ["As", 0.375, 0.625, 0.2348], ["As", 0.625, 0.375, 0.2348], ["As", 0.875, 0.125, 0.2348], ["As", 0.625, 0.875, 0.2348], ["As", 0.875, 0.625, 0.2348], ["In", 0.0, 0.25, 0.1879], ["In", 0.25, 0.0, 0.1879], ["In", 0.0, 0.75, 0.1879], ["In", 0.25, 0.5, 0.1879], ["In", 0.5, 0.25, 0.1879], ["In", 0.75, 0.0, 0.1879], ["In", 0.5, 0.75, 0.1879], ["In", 0.75, 0.5, 0.1879], ["As", 0.125, 0.125, 0.1409], ["As", 0.375, 0.375, 0.1409], ["As", 0.125, 0.625, 0.1409], ["As", 0.375, 0.875, 0.1409], ["As", 0.625, 0.125, 0.1409], ["As", 0.875, 0.375, 0.1409], ["As", 0.625, 0.625, 0.1409], ["As", 0.875, 0.875, 0.1409], ["In", 0.9946, 0.0025, 0.0944], ["In", 0.2402, 0.2615, 0.0956], ["In", 0.9944, 0.5038, 0.0904], ["In", 0.257, 0.7393, 0.0955], ["In", 0.5153, 0.9869, 0.0989], ["In", 0.7513, 0.2524, 0.0906], ["In", 0.4999, 0.4984, 0.0933], ["In", 0.7622, 0.7397, 0.0928], ["As", 0.1161, 0.3724, 0.0421], ["As", 0.3949, 0.1378, 0.0656], ["As", 0.1278, 0.8714, 0.0546], ["As", 0.3738, 0.6177, 0.0442], ["As", 0.6251, 0.3828, 0.0416], ["As", 0.8738, 0.1169, 0.0393], ["As", 0.6303, 0.8642, 0.0506], ["As", 0.8808, 0.6276, 0.0348], ["In", 0.0387, 0.2028, 0.9974], ["In", 0.2716, 0.0038, 0.0265], ["In", 0.0345, 0.7578, 0.9962], ["In", 0.2568, 0.481, 0.9958], ["In", 0.5084, 0.2255, 0.0062], ["In", 0.7261, 0.9975, 0.9965], ["In", 0.4774, 0.7756, 0.0014], ["In", 0.7157, 0.5308, 0.9887], ["O", 0.0918, 0.194, 0.9363], ["Ti", 0.4966, 0.9631, 0.6258], ["O", 0.2656, 0.3938, 0.8628], ["O", 0.7134, 0.5489, 0.6596], ["O", 0.4126, 0.8103, 0.5094], ["Ti", 0.3427, 0.0682, 0.8513], ["O", 0.1076, 0.6742, 0.4977], ["Ti", 0.5784, 0.3985, 0.5635], ["Ti", 0.4593, 0.3197, 0.74], ["Ti", 0.6115, 0.4234, 0.9027], ["Ti", 0.678, 0.7906, 0.9327], ["Ti", 0.3089, 0.477, 0.5321], ["O", 0.9354, 0.683, 0.6926], ["Ti", 0.938, 0.3328, 0.708], ["Ti", 0.4806, 0.0065, 0.9542], ["O", 0.2249, 0.4974, 0.7724], ["O", 0.7461, 0.6241, 0.7323], ["O", 0.0065, 0.4704, 0.7051], ["O", 0.9606, 0.619, 0.784], ["Ti", 0.5689, 0.807, 0.6927], ["O", 0.7593, 0.4092, 0.7721], ["Ti", 0.9095, 0.8686, 0.5386], ["Ti", 0.2264, 0.9851, 0.6897], ["O", 0.4557, 0.1615, 0.845], ["O", 0.625, 0.1364, 0.4965], ["O", 0.6306, 0.3991, 0.6191], ["O", 0.0127, 0.9863, 0.5264], ["Ti", 0.099, 0.0998, 0.8901], ["N", 0.5627, 0.4393, 0.7168], ["Ti", 0.8024, 0.0681, 0.5981], ["Ti", 0.2318, 0.1481, 0.7556], ["O", 0.3515, 0.2003, 0.7284], ["O", 0.8797, 0.315, 0.8374], ["O", 0.7375, 0.5294, 0.5711], ["O", 0.3029, 0.252, 0.6405], ["O", 0.2432, 0.536, 0.9365], ["O", 0.4386, 0.4797, 0.6348], ["Ti", 0.8248, 0.4204, 0.5404], ["O", 0.0523, 0.386, 0.6129], ["O", 0.9428, 0.9955, 0.6852], ["O", 0.8464, 0.3488, 0.5869], ["N", 0.7401, 0.8141, 0.6953], ["O", 0.778, 0.7332, 0.6175], ["O", 0.3288, 0.8, 0.8811], ["O", 0.5763, 0.8866, 0.9616], ["O", 0.9762, 0.8809, 0.9604], ["O", 0.9722, 0.7437, 0.5648], ["Ti", 0.7482, 0.306, 0.8141], ["Ti", 0.5603, 0.5148, 0.667], ["O", 0.0662, 0.8129, 0.8103], ["Ti", 0.3138, 0.403, 0.6399], ["N", 0.2777, 0.3991, 0.5809], ["Ti", 0.2516, 0.6852, 0.9187], ["Ti", 0.6292, 0.1244, 0.7603], ["Ti", 0.014, 0.2904, 0.8133], ["O", 0.5984, 0.9662, 0.5777], ["O", 0.1357, 0.0842, 0.7187], ["O", 0.2018, 0.1386, 0.9968], ["O", 0.5002, 0.4877, 0.9423], ["O", 0.35, 0.3992, 0.7051], ["Ti", 0.023, 0.1005, 0.6578], ["O", 0.1129, 0.5981, 0.5989], ["Ti", 0.6745, 0.8329, 0.5854], ["O", 0.5815, 0.2732, 0.7826], ["Ti", 0.7802, 0.4298, 0.6295], ["N", 0.7461, 0.1527, 0.8015], ["O", 0.4558, 0.0344, 0.5213], ["Ti", 0.4411, 0.0656, 0.7124], ["O", 0.5805, 0.6469, 0.4855], ["O", 0.5464, 0.1838, 0.7159], ["O", 0.8717, 0.8262, 0.7689], ["O", 0.7364, 0.0318, 0.646], ["Ti", 0.8915, 0.8848, 0.9168], ["O", 0.0792, 0.4106, 0.8244], ["Ti", 0.1479, 0.0669, 0.5317], ["O", 0.88, 0.3514, 0.4928], ["Ti", 0.7381, 0.7634, 0.7563], ["N", 0.9292, 0.5448, 0.5348], ["Ti", 0.0586, 0.6256, 0.5456], ["Ti", 0.4924, 0.2983, 0.8308], ["O", 0.8168, 0.7479, 0.9233], ["O", 0.2741, 0.0637, 0.5659], ["O", 0.2071, 0.8411, 0.6944], ["O", 0.4044, 0.9444, 0.8255], ["O", 0.9286, 0.2532, 0.7582], ["N", 0.1596, 0.9558, 0.8575], ["O", 0.3849, 0.9296, 0.9879], ["Ti", 0.661, 0.5075, 0.7544], ["O", 0.4836, 0.5006, 0.5369], ["O", 0.4667, 0.1058, 0.6022], ["O", 0.5413, 0.9665, 0.6843], ["O", 0.5889, 0.8325, 0.634], ["O", 0.3227, 0.6264, 0.5282], ["Ti", 0.2021, 0.8131, 0.8385], ["O", 0.301, 0.3435, 0.9535], ["O", 0.1493, 0.65, 0.7264], ["O", 0.5228, 0.016, 0.7643], ["Ti", 0.0518, 0.5151, 0.6372], ["O", 0.391, 0.8881, 0.5964], ["O", 0.9715, 0.0144, 0.8904], ["O", 0.1558, 0.2722, 0.7749], ["N", 0.3602, 0.0287, 0.6621], ["O", 0.7699, 0.7452, 0.5384], ["Ti", 0.2626, 0.1996, 0.9487], ["Ti", 0.0091, 0.6087, 0.7322], ["Ti", 0.2309, 0.385, 0.806], ["O", 0.6812, 0.3741, 0.5224], ["O", 0.7619, 0.9424, 0.9363], ["O", 0.3874, 0.585, 0.8843], ["Ti", 0.3119, 0.1184, 0.6187], ["O", 0.1425, 0.458, 0.5248], ["N", 0.3893, 0.3464, 0.7916], ["N", 0.7535, 0.0574, 0.7326], ["O", 0.1705, 0.1175, 0.482], ["Ti", 0.36, 0.9329, 0.5443], ["O", 0.3171, 0.0034, 0.7391], ["Ti", 0.0134, 0.9414, 0.8368], ["N", 0.7498, 0.7084, 0.8146], ["Ti", 0.8614, 0.1121, 0.7693], ["Ti", 0.4562, 0.8684, 0.7764], ["O", 0.352, 0.6258, 0.7167], ["O", 0.2915, 0.7939, 0.7859], ["Ti", 0.4831, 0.6788, 0.5268], ["O", 0.5683, 0.7351, 0.5642], ["Ti", 0.8359, 0.6423, 0.5739], ["O", 0.0163, 0.2401, 0.6791], ["Ti", 0.5672, 0.1259, 0.5539], ["O", 0.0715, 0.1889, 0.8494], ["O", 0.505, 0.7723, 0.8184], ["O", 0.4687, 0.3585, 0.8853], ["N", 0.5798, 0.7593, 0.8897], ["O", 0.5962, 0.0971, 0.9792], ["O", 0.1227, 0.2113, 0.5535], ["O", 0.6491, 0.3388, 0.8551], ["O", 0.3462, 0.3903, 0.4871], ["O", 0.5502, 0.6629, 0.6828], ["O", 0.8696, 0.8643, 0.4836], ["Ti", 0.1354, 0.353, 0.5676], ["O", 0.5136, 0.2716, 0.5564], ["O", 0.4025, 0.1473, 0.9609], ["Ti", 0.2601, 0.5148, 0.7179], ["O", 0.4009, 0.7077, 0.9493], ["O", 0.9646, 0.0337, 0.7967], ["O", 0.26, 0.1228, 0.8988], ["O", 0.1601, 0.0545, 0.6401], ["O", 0.16, 0.7022, 0.8737], ["O", 0.7066, 0.1573, 0.5708], ["O", 0.5815, 0.5581, 0.7973], ["O", 0.6202, 0.5582, 0.8804], ["O", 0.9119, 0.8355, 0.8593], ["O", 0.4533, 0.9847, 0.8996], ["O", 0.2246, 0.9101, 0.5204], ["O", 0.6257, 0.6703, 0.9659], ["O", 0.9421, 0.1132, 0.6117], ["Ti", 0.5, 0.6259, 0.9198], ["Ti", 0.2764, 0.7513, 0.7315], ["Ti", 0.907, 0.7407, 0.8119], ["O", 0.7148, 0.4183, 0.9415], ["Ti", 0.6171, 0.6661, 0.8354], ["Ti", 0.7952, 0.6776, 0.6722], ["O", 0.421, 0.8189, 0.7236], ["O", 0.1987, 0.4894, 0.6635], ["O", 0.2651, 0.1121, 0.8092], ["O", 0.8202, 0.3519, 0.676], ["Ti", 0.7965, 0.966, 0.6898], ["N", 0.8104, 0.9311, 0.5731], ["Ti", 0.3455, 0.4442, 0.9033], ["O", 0.6003, 0.8214, 0.7539], ["O", 0.1695, 0.7279, 0.9605], ["O", 0.8995, 0.5498, 0.6267], ["Ti", 0.4594, 0.8507, 0.8692]]}, "definitions": "The barrier for holes is the channel's valence edge less the insulator's, and that for electrons is the insulator's conduction edge less the channel's. By our own rule, the glass's valence edge passes over one filled level for every 20 anions, which in oxides usually puts it 0.2 to 0.7 eV under the highest, and with nitrogen can put it further. Its conduction edge passes over up to as many empty levels that are spread over fewer than ten atoms.", "run_times": ["r²SCAN and HSE06 on the channel's crystal in our DFT code (8 atoms): 52 s on 16 vCPUs (AMD EPYC).", "melt, quench and vibrations of the glass with PET-MAD, 6 runs (105 atoms): 2,280 to 2,873 s each on 4 vCPUs (AMD EPYC).", "r²SCAN relaxation of the glass in our DFT code, 6 runs (105 atoms): 161 to 489 s each on 16 vCPUs (AMD EPYC).", "levels of the glass in our DFT code, once with HSE06 and twice with dielectric-dependent PBE0, 6 runs (105 atoms): 326 to 529 s each on 16 vCPUs (AMD EPYC, Intel Xeon).", "melt and quench of the insulator on the channel with PET-MAD, 10 runs (259 atoms): 923 to 1,930 s each on 16 vCPUs (AMD EPYC).", "r²SCAN relaxation of the stack in our DFT code, 10 runs (259 atoms): 457 to 975 s each on 16 vCPUs (Intel Xeon)."]}